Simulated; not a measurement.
{"material": "amorphous SiO₂/largely crystalline HfO₂ with an oxide layer of Sn", "family": "dipole layers between amorphous silica and largely crystalline hafnia", "design": {"dopant": "Sn", "codopant": null, "share": 50}, "added_cations_1e14_per_cm2": {"Sn": 7.26}, "method": "Learned potentials made this structure. NEP89 quenched the two films, and PET-MAD relaxed them, and then, with every mass set to 25 u, melted the middle of the stack at 5000 K, held it at 3200 K for 4.5 ps, cooled it to 1400 K in 9 ps and then to 100 K, and relaxed it. r²SCAN at 500 eV (PAW, Γ point, dipole correction) then relaxed it for up to 12 steps, towards 0.12 eV/Å. Atoms tagged 0 stayed where the potentials put them, and those tagged 2 moved as one body. The undoped stacks' and crystalline oxides' values were calculated beforehand in the DFT code, with the same PAW files. A threshold shift is the vacuum step of a blank, which is the same stack with a layer of HfO₂, less this stack's.", "check_against_measurements": "This method missed its check: for six elements, differences between mean shifts were 0.32 V off, where 0.25 was allowed and predicting no change gives 0.44. That supports a large change's direction, and not its size. The other quantities are unchecked. No measured shift was compared for Sn.", "limits": "There is no silicon channel, gate metal or fixed charge, and the layer was put at the interface by hand. The potentials have no explicit long-range electrostatics. PET-MAD's energies favour large dipoles more than r²SCAN's do, so it probably exaggerates differences between layers. The slab's free faces can set its gap. The melt's height is fixed by an assumed volume for each oxide, which the added thickness mostly repeats.", "note": "This is one small glass. Its step scatters from glass to glass by 0.6 to 1.2 V, depending on the layer, so only the mean of many is a prediction. A state's shares are as the DFT code divides it among the atoms, and another division would give other shares.", "zero_of_the_shifts": "The blank only adds HfO₂ to HfO₂, which should shift nothing, yet its vacuum step lies 0.26 ± 0.05 V from that of the stack with no layer, for an unknown cause. So the zero of these shifts is unsure by about that much, and those from the blank were mostly more negative than the measured ones. This layer's mean shift is negative from the blank and positive from the stack with no layer, so the calculation doesn't show which way it moves a threshold.", "threshold_shift_of_all_cells_V": {"mean": -0.005, "standard_error": 0.066, "cells": 121, "mean_from_the_stack_with_no_layer": 0.246}, "r2SCAN": {"vacuum_step_hafnia_less_silica_eV": -1.269, "slab_gap_eV": 2.673, "highest_filled_state_shares": {"O": 0.95, "Si": 0.0, "Hf": 0.04, "Sn": 0.01}, "lowest_empty_state_shares": {"O": 0.59, "Si": 0.02, "Hf": 0.04, "Sn": 0.34}, "threshold_shift_V": -0.421, "largest_force_left_eV_per_angstrom": 1.443, "dopants": {"Sn": {"effective_coordination_number": 4.66, "oxygen_bond_angstrom": 2.02, "share_of_its_oxygens_on_Si": 0.3, "share_of_its_oxygens_on_Hf": 0.6}}, "Si_O_Si_bridges": 43, "oxygens_on_one_Si": 10, "O_O_bonds": 0}, "structure_from_the_learned_potentials": {"cell_angstrom": [10.5, 10.5, 29.0], "elements": "O O O O O O O O O Si O O Si Si O Si Si Si O O O O O O O Si O O O O O Si O O O O O O O O O O Si Si Si O Si O O O Si O O O Si Si O O Si Si Si O Si O Si Si O O Si O Si Si O Hf O O O O O O O Hf Hf O O O Hf Hf O Hf O O O Hf Hf O Hf O O O Hf O O O O O O Hf O O O O Hf O O Hf O Hf Hf O O O O Hf O Hf O O O O O Hf O Hf Hf O Hf Hf O Hf O Hf O O O Sn O Sn O O O O O Sn Sn O O Sn O O O O O O Sn O Sn Sn", "tags": "100100010010101110101101110110001101111000110010000000101110111110110000222121121221112121122211111112121211212221111122122112111222221221222122111111111111111111111111", "positions_angstrom": [[1.986, 9.709, 9.47], [7.977, 2.748, 6.721], [0.426, 9.484, 7.303], [4.058, 8.175, 13.875], [2.584, 2.646, 5.593], [4.185, 0.449, 6.054], [9.515, 9.741, 5.116], [1.821, 5.456, 9.867], [2.039, 4.202, 7.62], [7.746, 1.691, 7.916], [0.656, 9.965, 11.684], [6.371, 1.012, 7.46], [2.069, 0.841, 9.322], [0.568, 9.525, 5.677], [5.94, 3.912, 13.107], [5.467, 5.622, 9.358], [1.214, 6.371, 11.055], [9.56, 9.828, 8.091], [7.183, 9.789, 9.715], [1.297, 8.131, 5.179], [8.5, 5.834, 10.144], [3.152, 1.362, 10.404], [8.597, 4.931, 5.479], [7.888, 5.757, 12.776], [7.492, 1.97, 9.502], [10.497, 0.937, 11.337], [0.085, 3.268, 6.091], [8.976, 3.642, 11.834], [6.004, 7.193, 9.366], [8.351, 9.051, 7.335], [9.152, 0.88, 7.921], [5.559, 10.349, 6.712], [4.143, 10.488, 12.779], [10.489, 5.698, 11.876], [2.138, 6.81, 7.355], [0.625, 1.416, 9.908], [9.78, 9.498, 9.617], [3.473, 3.487, 12.116], [0.718, 1.898, 12.515], [9.245, 4.48, 8.063], [2.243, 1.184, 7.746], [7.773, 6.522, 7.43], [8.936, 5.252, 11.597], [5.463, 9.904, 11.999], [9.147, 3.828, 6.555], [1.614, 5.299, 5.297], [4.681, 4.512, 12.236], [8.038, 7.598, 5.094], [1.598, 0.23, 5.344], [6.657, 4.666, 8.69], [1.607, 3.85, 6.101], [4.051, 5.562, 8.613], [10.165, 6.702, 6.459], [6.602, 9.758, 5.573], [7.493, 0.716, 10.536], [1.216, 6.734, 6.02], [1.821, 9.59, 15.208], [6.27, 0.771, 11.591], [5.858, 8.83, 9.364], [2.69, 1.112, 6.176], [6.913, 4.95, 13.863], [0.577, 7.565, 10.214], [0.718, 9.126, 10.272], [4.93, 9.132, 10.674], [3.135, 6.933, 13.4], [8.066, 5.465, 8.611], [5.28, 5.023, 10.836], [8.894, 0.843, 11.378], [8.619, 6.443, 6.058], [5.19, 9.317, 7.944], [2.451, 5.576, 8.368], [8.099, 9.102, 5.724], [5.469, 4.022, 22.089], [4.0, 7.523, 23.476], [2.704, 2.276, 23.851], [4.518, 1.148, 19.537], [5.146, 9.272, 23.902], [6.727, 5.836, 20.143], [6.125, 6.053, 14.736], [7.999, 4.024, 21.899], [5.997, 2.189, 16.368], [6.586, 5.772, 22.38], [1.335, 2.276, 22.376], [1.79, 2.303, 20.024], [6.381, 4.263, 18.21], [10.151, 3.991, 19.336], [1.336, 9.274, 22.374], [0.156, 5.948, 18.637], [10.397, 2.272, 23.903], [0.746, 0.087, 16.53], [2.085, 6.623, 14.545], [2.705, 9.277, 23.849], [2.703, 5.778, 23.85], [3.999, 0.522, 23.479], [8.117, 4.327, 19.507], [8.83, 1.637, 14.378], [2.728, 4.132, 19.658], [7.035, 2.417, 20.054], [9.253, 6.158, 20.088], [8.664, 5.792, 17.745], [3.688, 9.948, 14.836], [2.749, 7.524, 21.892], [5.595, 9.199, 15.725], [5.144, 5.772, 23.902], [8.439, 7.531, 15.131], [7.954, 5.775, 23.855], [3.926, 6.651, 17.145], [5.728, 2.282, 18.461], [0.219, 4.025, 22.09], [6.752, 9.247, 20.356], [0.22, 7.525, 22.089], [10.398, 9.274, 23.902], [9.25, 7.524, 23.482], [6.387, 7.718, 18.151], [0.387, 6.287, 16.561], [3.323, 2.43, 16.227], [6.74, 0.392, 18.138], [8.057, 0.244, 19.741], [3.998, 4.022, 23.48], [8.0, 0.524, 21.897], [9.666, 1.343, 19.82], [7.956, 2.276, 23.857], [8.001, 7.523, 21.897], [2.743, 0.372, 19.777], [1.552, 5.752, 20.288], [6.587, 2.274, 22.382], [1.741, 9.221, 20.394], [9.437, 0.785, 16.883], [4.006, 5.765, 19.728], [2.749, 0.524, 21.893], [5.471, 0.524, 22.09], [9.252, 0.523, 23.48], [0.221, 0.524, 22.086], [1.335, 5.776, 22.376], [2.742, 7.559, 19.745], [5.146, 2.273, 23.906], [6.587, 9.274, 22.379], [0.028, 2.263, 18.435], [5.473, 7.523, 22.088], [9.249, 4.023, 23.483], [7.955, 9.276, 23.854], [7.894, 7.616, 19.737], [2.747, 4.024, 21.895], [10.397, 5.774, 23.904], [4.184, 5.788, 13.032], [9.164, 5.762, 15.751], [7.892, 4.186, 14.945], [6.585, 7.94, 14.539], [2.283, 7.098, 12.01], [9.026, 9.114, 19.142], [1.319, 0.305, 18.336], [3.913, 9.094, 19.035], [3.883, 3.203, 18.118], [2.335, 5.749, 16.273], [2.97, 1.653, 12.372], [8.637, 3.014, 17.727], [10.473, 4.476, 14.752], [9.808, 3.114, 13.552], [6.484, 9.037, 12.914], [1.361, 2.005, 16.476], [1.398, 7.513, 18.399], [3.157, 1.477, 14.38], [3.212, 4.167, 15.483], [3.935, 0.315, 16.724], [5.348, 9.499, 17.736], [1.72, 4.613, 17.968], [7.959, 2.095, 16.096], [5.406, 5.956, 18.327]]}, "structure_after_r2SCAN": {"cell_angstrom": [10.5, 10.5, 29.0], "elements": "O O O O O O O O O Si O O Si Si O Si Si Si O O O O O O O Si O O O O O Si O O O O O O O O O O Si Si Si O Si O O O Si O O O Si Si O O Si Si Si O Si O Si Si O O Si O Si Si O Hf O O O O O O O Hf Hf O O O Hf Hf O Hf O O O Hf Hf O Hf O O O Hf O O O O O O Hf O O O O Hf O O Hf O Hf Hf O O O O Hf O Hf O O O O O Hf O Hf Hf O Hf Hf O Hf O Hf O O O Sn O Sn O O O O O Sn Sn O O Sn O O O O O O Sn O Sn Sn", "tags": "100100010010101110101101110110001101111000110010000000101110111110110000222121121221112121122211111112121211212221111122122112111222221221222122111111111111111111111111", "positions_angstrom": [[1.968, 9.786, 9.494], [7.977, 2.748, 6.721], [0.426, 9.484, 7.303], [3.978, 8.219, 13.836], [2.584, 2.646, 5.593], [4.185, 0.449, 6.054], [9.515, 9.741, 5.116], [1.747, 5.491, 9.824], [2.039, 4.202, 7.62], [7.746, 1.691, 7.916], [0.649, 10.098, 11.698], [6.371, 1.012, 7.46], [2.036, 0.915, 9.33], [0.568, 9.525, 5.677], [6.007, 3.988, 13.09], [5.458, 5.62, 9.374], [1.222, 6.412, 11.045], [9.56, 9.828, 8.091], [7.16, 9.819, 9.72], [1.297, 8.131, 5.179], [8.561, 5.864, 10.099], [3.075, 1.461, 10.45], [8.597, 4.931, 5.479], [7.805, 5.997, 12.587], [7.477, 1.996, 9.488], [10.459, 1.063, 11.334], [0.085, 3.268, 6.091], [8.947, 3.765, 11.958], [5.969, 7.208, 9.408], [8.351, 9.051, 7.335], [9.152, 0.88, 7.921], [5.559, 10.349, 6.712], [4.129, 10.598, 12.825], [10.496, 5.786, 11.903], [2.138, 6.81, 7.355], [0.572, 1.485, 9.873], [9.765, 9.536, 9.624], [3.423, 3.53, 12.232], [0.657, 2.053, 12.464], [9.245, 4.48, 8.063], [2.243, 1.184, 7.746], [7.773, 6.522, 7.43], [8.949, 5.351, 11.587], [5.432, 9.999, 12.035], [9.147, 3.828, 6.555], [1.614, 5.299, 5.297], [4.695, 4.482, 12.253], [8.038, 7.598, 5.094], [1.598, 0.23, 5.344], [6.657, 4.666, 8.69], [1.607, 3.85, 6.101], [4.051, 5.562, 8.613], [10.165, 6.702, 6.459], [6.602, 9.758, 5.573], [7.467, 0.751, 10.535], [1.216, 6.734, 6.02], [1.871, 9.356, 15.635], [6.252, 0.836, 11.588], [5.835, 8.851, 9.395], [2.69, 1.112, 6.176], [6.958, 5.121, 13.713], [0.571, 7.664, 10.31], [0.698, 9.224, 10.309], [4.919, 9.19, 10.716], [3.195, 6.916, 13.324], [8.066, 5.465, 8.611], [5.24, 4.951, 10.809], [8.865, 0.902, 11.362], [8.619, 6.443, 6.058], [5.19, 9.317, 7.944], [2.451, 5.576, 8.368], [8.099, 9.102, 5.724], [5.484, 4.205, 21.995], [4.015, 7.705, 23.382], [2.719, 2.458, 23.757], [4.839, 0.911, 19.187], [5.161, 9.455, 23.808], [6.708, 5.944, 20.052], [6.226, 6.189, 14.709], [8.014, 4.206, 21.805], [6.312, 2.18, 16.191], [6.601, 5.955, 22.285], [1.35, 2.458, 22.282], [1.882, 2.456, 20.083], [6.334, 4.416, 18.026], [10.045, 4.073, 19.325], [1.352, 9.457, 22.28], [0.1, 6.014, 18.518], [10.412, 2.455, 23.809], [0.667, -0.746, 17.131], [2.088, 6.482, 14.368], [2.72, 9.46, 23.754], [2.718, 5.961, 23.756], [4.014, 0.705, 23.385], [8.07, 4.429, 19.385], [8.81, 1.58, 14.367], [2.742, 4.245, 19.581], [7.071, 2.54, 19.824], [9.206, 6.329, 19.899], [8.724, 5.64, 17.56], [3.609, 9.912, 14.863], [2.765, 7.707, 21.797], [5.582, 9.236, 15.761], [5.159, 5.954, 23.807], [8.582, 7.634, 15.127], [7.969, 5.958, 23.761], [3.679, 6.493, 17.114], [5.778, 2.442, 18.089], [0.234, 4.208, 21.995], [6.719, 9.449, 20.242], [0.236, 7.707, 21.994], [10.413, 9.457, 23.808], [9.265, 7.706, 23.387], [6.319, 7.833, 18.115], [0.481, 6.43, 16.506], [2.782, 2.137, 16.277], [6.974, 0.456, 17.89], [8.121, 0.434, 19.668], [4.013, 4.204, 23.385], [8.015, 0.707, 21.803], [9.827, 1.307, 19.64], [7.971, 2.459, 23.762], [8.016, 7.706, 21.803], [2.971, 0.544, 19.758], [1.505, 5.939, 20.098], [6.602, 2.457, 22.287], [1.832, 9.445, 20.319], [9.348, -0.116, 16.721], [3.97, 5.912, 19.68], [2.764, 0.707, 21.799], [5.486, 0.707, 21.995], [9.267, 0.705, 23.386], [0.236, 0.707, 21.991], [1.35, 5.958, 22.281], [2.565, 7.736, 19.575], [5.161, 2.456, 23.812], [6.602, 9.456, 22.285], [0.158, 2.42, 18.334], [5.488, 7.706, 21.994], [9.264, 4.206, 23.389], [7.97, 9.459, 23.76], [7.828, 7.783, 19.686], [2.762, 4.207, 21.801], [10.412, 5.957, 23.81], [4.325, 5.831, 13.029], [9.286, 5.809, 15.628], [8.104, 4.425, 14.647], [6.724, 8.066, 14.582], [2.409, 7.057, 11.91], [9.056, 9.219, 19.171], [1.595, 0.552, 18.392], [3.802, 9.061, 18.749], [3.83, 3.089, 18.198], [2.223, 5.49, 16.033], [2.866, 1.718, 12.41], [8.828, 2.711, 17.498], [10.66, 4.454, 14.868], [9.702, 3.182, 13.71], [6.464, 9.148, 12.965], [0.868, 1.735, 16.494], [1.015, 8.004, 18.336], [2.712, 1.304, 14.391], [3.144, 3.878, 15.496], [4.014, 0.509, 16.6], [5.372, 9.705, 17.782], [1.569, 4.454, 17.903], [8.105, 1.403, 16.217], [5.321, 6.104, 18.26]]}, "run_times": ["melt and quench of 2 cells with the learned potential PET-MAD, 64 runs (168 atoms): 2,210 to 6,397 s each on 4 vCPUs (AMD EPYC, Intel Xeon).", "r²SCAN relaxation, 126 runs (168 atoms): 108 to 1,826 s each on 16 vCPUs (AMD EPYC, Intel Xeon).", "HSE06 single point, 4 runs (168 atoms): 455 to 894 s each on 16 vCPUs (AMD EPYC, Intel Xeon)."]}